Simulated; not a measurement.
{"formula": "V2AlC", "space_group": "P6_3/mmc", "property": "the optical frequencies, with the atoms that move in each", "method": {"name": "lattice dynamics at Γ, starting from the crystal as relaxed in AM05", "program": "VASP 6.6.1", "run_in": "AM05", "as_run": ["VASP calculated the vibrations at Γ from displacements in AM05, for the relaxed crystal."], "in_general": "The harmonic frequencies at the zone centre of the primitive cell are calculated in the ground state's own method and magnetic order, for a metal or an insulator. They leave out the longitudinal shift, anharmonicity and the rest of the zone, so they can't show that a crystal is stable. Against 15 or more crystals' measurements, r²SCAN's and HSE06's highest frequency was typically 2 or 3% off, more if soft. Our DFT code gives the force constants, or VASP the forces on displaced atoms, from which our own scripts take them. The scripts impose the crystal's symmetry and the acoustic sum rule, and find the modes."}, "notes": ["VASP calculated the vibrations at Γ from displacements in AM05, for the relaxed crystal."], "structure": {"cell": {"a": 2.875, "c": 13.04}, "sites": [["V", "4f", "1/3", "2/3", 0.5849], ["Al", "2c", "1/3", "2/3", 0.25], ["C", "2a", 0, 0, 0]], "relaxed_in": "AM05", "starting_structure": "a calculated one from the Materials Project"}, "values": {"lowest_optical_vibration_at_Γ_in_cm⁻¹": 111, "highest_vibration_at_Γ_without_the_longitudinal_shift_in_cm⁻¹": 728}, "notes_on_the_results": {"notes": ["Optical vibrations at Γ in cm⁻¹, each with the element that has the largest share of its kinetic energy: 111 (×2, 90% V), 162 (×2, 90% Al), 165 (90% V), 196 (×2, 81% Al), 267 (67% Al), 271 (×2, 90% V), 271 (×2, 100% V), 356 (81% Al), 370 (100% V), 397 (67% V), 695 (90% C), 695 (90% C), 727 (×2, 90% C), 728 (×2, 90% C).", "Each element's frequency in cm⁻¹, if one of its atoms moved in every primitive cell, all in step, with the other atoms held, as a root mean square over sites and directions: V 282, Al 233 and C 680. That leaves out the forces between an atom and its own copies, the nearest 2.9 Å away, so an atom that moved alone could be far faster. The root mean square of all the frequencies at Γ, with the three acoustic ones as zero, is 411 cm⁻¹."]}, "run_times": {"this_calculation": ["VASP, AM05 forces in one displaced cell for Γ phonons, 5 runs (8 atoms, 1,156 k-points): 93 s to 6.2 min each on 16 vCPUs, summing to 22 min."]}}